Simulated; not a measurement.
{"formula": "Ti3MoGa2C2", "space_group": "P3m1", "property": "electric field gradients and quadrupole couplings", "method": {"name": "r²SCAN", "program": "dft", "known_error": "In our tests on 74 crystals, 83 quadrupole couplings of various elements lay typically 10% from the measured ones, and within 25% four times in five, though small ones can be far off."}, "notes": ["The gradients are for atoms at rest. Vzz is the tensor's principal value of largest size. A coupling is the size of eQVzz/h, for the isotope's tabulated quadrupole moment Q (Stone, IAEA, INDC(NDS)-0833, 2021). A site's number counts its element's sites in the structure's order."], "caution": "Some of these results are doubtful; see the notes after them.", "structure": {"cell": {"a": 3.053, "c": 13.294}, "sites": [["Ti", "1a", 0, 0, 0], ["Ti", "1a", 0, 0, 0.3287], ["Ti", "1b", "1/3", "2/3", 0.5016], ["Mo", "1b", "1/3", "2/3", 0.8264], ["Ga", "1a", 0, 0, 0.665], ["Ga", "1b", "1/3", "2/3", 0.1642], ["C", "1c", "2/3", "1/3", 0.4145], ["C", "1c", "2/3", "1/3", 0.9155]], "relaxed_in": "r²SCAN", "starting_structure": "a calculated one from the Open Quantum Materials Database"}, "values": {"sites": {"Ti1": {"Vzz_1e21_V_per_m2": 1.88, "asymmetry": 0.0, "isotope": "49Ti", "quadrupole_coupling_size_MHz": 11.3, "highest_NQR_line_MHz": 2.41}, "Ti2": {"Vzz_1e21_V_per_m2": 2.19, "asymmetry": 0.0, "isotope": "49Ti", "quadrupole_coupling_size_MHz": 13.1, "highest_NQR_line_MHz": 2.8}, "Ti3": {"Vzz_1e21_V_per_m2": 2.71, "asymmetry": 0.0, "isotope": "49Ti", "quadrupole_coupling_size_MHz": 16.2, "highest_NQR_line_MHz": 3.47}, "Mo": {"Vzz_1e21_V_per_m2": -1.61, "asymmetry": 0.0, "isotope": "95Mo", "quadrupole_coupling_size_MHz": 0.855, "highest_NQR_line_MHz": 0.256}, "Ga1": {"Vzz_1e21_V_per_m2": -14.8, "asymmetry": 0.0, "Vzz_axis": "along c", "isotope": "69Ga", "quadrupole_coupling_size_MHz": 61.0, "highest_NQR_line_MHz": 30.5}, "Ga2": {"Vzz_1e21_V_per_m2": -15.0, "asymmetry": 0.0, "Vzz_axis": "along c", "isotope": "69Ga", "quadrupole_coupling_size_MHz": 62.2, "highest_NQR_line_MHz": 31.1}, "C1": {"Vzz_1e21_V_per_m2": 0.24, "asymmetry": 0.0}, "C2": {"Vzz_1e21_V_per_m2": -0.18, "asymmetry": 0.0}}}, "ground_state": {"method": "r²SCAN", "program": "dft", "energy_above_hull_meV_per_atom": 24, "magnetic_order": "none"}, "notes_on_the_results": {"notes": ["By Löwdin's projections, Ga1's p orbital along the axis of Vzz holds 1.02 electrons, and the two across it 0.64 each on average; Ga2's p orbital along the axis of Vzz holds 1.07 electrons, and the two across it 0.66 each on average. These counts move charge from anions to cations, so they compare only between sites with like neighbours, and to about 0.03 electron. In our tests such counts followed large changes of a gradient, but not always those of about 10%.", "At Ti1, Ti2, Ti3, Mo, C1 and C2, a coarser mesh of k-points may change the gradient by up to a quarter, or by 0.04 × 10²¹ V/m² where it is small."]}, "run_times": {"this_property": ["r²SCAN single point with electric field gradients (8 atoms, 4,500 k-points): 26 s on 16 vCPUs (AMD EPYC).", "r²SCAN single point with electric field gradients (8 atoms, 1,764 k-points): 52 s on 4 vCPUs (AMD EPYC).", "r²SCAN single point (8 atoms, 972 k-points): 27 s on 4 vCPUs (AMD EPYC).", "Together these used 12 vCPU-minutes."]}}